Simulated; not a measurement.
{"formula": "La6Ir3Sb", "space_group": "P2_1/m", "property": "orbital make-up of the electronic states", "method": {"name": "r²SCAN, with Löwdin's projections of the states", "program": "our DFT code", "known_error": "In our tests on 61 crystals, our DFT code and VASP agreed within 0.05 eV on a centre and 1 point on a share nine times in ten, but another choice of orbitals often changes a share by 10 to 60% of itself, and typically moves a centre by 0.1 eV, or by 0.3 for an early metal's d and 0.7 for a metal's p."}, "notes": ["Our DFT code projects the states on free atoms' orbitals, made orthogonal by Löwdin's method, and our own script averages over energy, so counts and shares are approximate.", "A shell's centre is the mean energy of the middle 80% of its filled states, over all its element's atoms, and its marks are the means around their 10% and 90% points. Its count includes its share of the bonds, so a formally empty shell has one too.", "Energies are from the Fermi level, and states are counted down to −12 eV, or −17 for La 5d, Sb 5s and Sb 5p. A shell may have gaps between its marks, so its centre is a mean and needn't be a level. Weight in a distant band can pull a mark far out, and the centre too.", "Densities of states are of both spins, and are converged to about 5%, except beside narrow peaks and in dips. Those at the Fermi level are averaged over about 0.1 eV, so beside a steep edge they take in its tail.", "The rest of the states lies in shells that aren't named, such as most elements' outer s, or in no orbital, as between the atoms. Most metals' empty p shells aren't projected on, so their neighbours' counts and shares take in part of that weight.", "The d shell of La is wide enough to take in part of the neighbours' states, so its weight in the filled states and at the Fermi level can be too high.", "The f shell of La is empty in the free atom, so its count is mixed in from other states, and its weight in the filled states and at the Fermi level depends much on the projection.", "These states are calculated without spin–orbit coupling, which would split Ir 5d and Sb 5p."], "structure": {"cell": {"a": 11.971, "b": 4.325, "c": 12.371, "beta": 107.37}, "sites": [["La", "2e", 0.0327, 0.25, 0.3961], ["La", "2e", 0.1055, 0.25, 0.9464], ["La", "2e", 0.359, 0.25, 0.5421], ["La", "2e", 0.5801, 0.25, 0.9119], ["La", "2e", 0.7182, 0.25, 0.2308], ["La", "2e", 0.7906, 0.25, 0.7386], ["Ir", "2e", 0.0414, 0.25, 0.1666], ["Ir", "2e", 0.3432, 0.25, 0.9176], ["Ir", "2e", 0.8169, 0.25, 0.5025], ["Sb", "2e", 0.4449, 0.25, 0.3085]], "relaxed_in": "r²SCAN", "starting_structure": "a calculated one from the Alexandria database"}, "values": {"filled_shells": {"La 5d": {"electrons_per_atom": 2.1, "centre_eV": -2.3, "lower_mark_eV": -3.7, "upper_mark_eV": -0.3}, "La 4f": {"electrons_per_atom": 0.2, "centre_eV": -2.22, "lower_mark_eV": -3.2, "upper_mark_eV": -0.4}, "Ir 5d": {"electrons_per_atom": 8.0, "centre_eV": -2.68, "lower_mark_eV": -3.3, "upper_mark_eV": -2.1}, "Sb 5s": {"electrons_per_atom": 1.5, "centre_eV": -9.06, "lower_mark_eV": -9.2, "upper_mark_eV": -8.3}, "Sb 5p": {"electrons_per_atom": 3.7, "centre_eV": -2.24, "lower_mark_eV": -3.3, "upper_mark_eV": -1.1}}, "states_at_the_fermi_level_per_eV_per_atom": 0.62, "mean_states_per_eV_per_atom_in_ranges_from_the_fermi_level": {"−1.5 to 0 eV": 0.44, "−0.3 to 0 eV": 0.58, "0 to 0.3 eV": 0.68, "0 to 1.5 eV": 1.09}, "shares_at_the_fermi_level_percent": {"La 5d": 65, "La 4f": 6, "Ir 5d": 5, "Sb 5p": 3, "the rest": 21}, "states_at_the_fermi_level_per_eV_per_atom_of_its_element": {"La 5d": 0.68, "La 4f": 0.059, "Ir 5d": 0.11, "Sb 5s": 0.01, "Sb 5p": 0.17}}, "ground_state": {"method": "r²SCAN", "program": "our DFT code", "energy_above_hull_meV_per_atom": 6, "magnetic_order": "none"}, "notes_on_the_results": {"notes": ["Within 1.5 eV of the Fermi level the density of states, per eV and atom and averaged over about 0.1 eV, is highest (1.49) at +1.45 eV. Within 1.5 eV of the Fermi level it is lowest (0.12) at the lower end of that range."]}, "run_times": {"this_property": ["Our DFT code, r²SCAN single point with density of states (20 atoms, 72 k-points, 540-point k-mesh for the density of states): 2.9 min on 16 vCPUs (Intel Xeon)."]}}